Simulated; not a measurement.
{"formula": "Sr2TiO4", "space_group": "I4/mmm", "property": "relaxed structure and ground state", "method": {"name": "r²SCAN", "program": "dft", "in_general": "The crystal is relaxed with density functional theory in a plane-wave PAW code, using r²SCAN, a meta-GGA functional, with spin. DFT starts from a learned potential's guess (PET-MAD or PET-OMat) where that lies near the starting structure, and from the starting structure too where the guess goes far. A few collinear magnetic orders are tried wherever a moment survives, and the relaxation keeps the starting symmetry unless such an order lowers it. All this is at 0 K, for perfectly ordered crystals, without zero-point energy, spin–orbit coupling, a Hubbard U or long-range dispersion forces."}, "values": {"volume_Å3_per_atom": 13.59, "density_g_per_cm3": 5.01, "formation_energy_eV_per_atom": -3.346, "cohesive_energy_eV_per_atom": 6.15, "band_gap_eV": 2.43, "least_direct_gap_eV": 2.59, "magnetic_order": "none"}, "structure": {"cell": {"a": 3.889, "c": 12.586}, "sites": [["Sr", "4e", 0, 0, 0.3547], ["Ti", "2a", 0, 0, 0], ["O", "4c", 0, 0.5, 0], ["O", "4e", 0, 0, 0.1578]], "relaxed_in": "r²SCAN", "starting_structure": "a measured one from the Crystallography Open Database", "before_relaxation": {"space_group": "I4/mmm", "cell": {"a": 3.884, "c": 12.6}, "sites": [["Sr", "4e", 0, 0, 0.355], ["Ti", "2a", 0, 0, 0], ["O", "4c", 0, 0.5, 0], ["O", "4e", 0, 0, 0.152]]}}, "measured": ["Measured at an unlisted temperature: a = 3.884 Å and c = 12.600 Å (Miwa et al., Journal of the European Ceramic Society, 2007; COD 1517788). The relaxed volume is 0.1% larger. In the measured cell, the relaxed fractional coordinates put every atom within 0.08 Å of its measured place."], "notes_on_the_results": {"notes": ["Relaxed Sr₂TiO₄: space group I4/mmm, 7 atoms in the primitive cell, 13.59 Å³ per atom, 5.01 g/cm³", "Neighbours: Sr has 9 O (1 at 2.48, 4 at 2.67 and 4 at 2.75 Å). Ti has 6 O (4 at 1.94 and 2 at 1.99 Å) [TiO₆ octahedron]. O1 has 2 Ti at 1.94 Å (180° apart) and 4 Sr at 2.67 Å. O2 has 1 Ti at 1.99 Å and 5 Sr (1 at 2.48 and 4 at 2.75 Å). The shortest Sr–Ti distance is 3.30 Å, Sr–Sr 3.66 Å and Ti–Ti 3.89 Å.", "Formation energy: −3.346 eV per atom, from fcc Sr (space group Fm-3m, ferromagnetic in r²SCAN, unlike the real metal; the moments lower it by about 8 meV per atom), ω-Ti (space group P6/mmm, lower in r²SCAN than its usual form) and O₂ molecules.", "Magnetism: no moments survive from a start with parallel spins.", "Band gap (r²SCAN): 2.43 eV, indirect, from the zone-boundary point k = (0.5, 0.5, 0) to Γ. The least direct gap is 2.59 eV, at Γ. Here k is in the reciprocal axes of the conventional cell."]}, "run_times": {"this_calculation": ["r²SCAN single point, 2 runs (7 atoms): 3 s (400 k-points) and 8 s (100 k-points, spin-polarised) on 4 vCPUs (Intel Xeon).", "r²SCAN relaxation (7 atoms, 100 k-points, 5 steps): 25 s on 4 vCPUs (Intel Xeon).", "r²SCAN single point with band energies, 2 runs (7 atoms, 100 k-points): 3 s (bands at 21 k-points) and 4 s (bands at 60 k-points) on 4 vCPUs.", "Together these used 2.9 vCPU-minutes."]}}